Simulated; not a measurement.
{"formula": "EuSi2O2N2", "space_group": "P1", "property": "spontaneous polarisation and its reversal", "method": {"name": "r²SCAN, with a search for a non-polar structure from which the Berry phase could be followed, at 0 K", "program": "The DFT code, with our own scripts for that search", "known_error": "The error of these figures isn't known, since our tests against measurement counted no such run."}, "notes": ["The search went on to far references, which take a large shear, or a shift of over 1.2 Å for some atom or 0.56 Å as a root mean square.", "Of three far references that were found, DFT was given only the two that a learned potential, PET-OMat, chose after relaxing each itself. No value here is the potential's.", "References were sought only in the crystal's primitive cell. An antipolar order that needs a larger cell wasn't tried, and could lie far lower, even below the crystal.", "The remaining notes are on the crystal's structure and ground state.", "r²SCAN can make the volume of a compound of divalent Eu 5% too small.", "r²SCAN puts europium's filled 4f states too high, so the real gap may be much wider than r²SCAN's.", "r²SCAN can choose the wrong magnetic order, or give one to a crystal that really has none."], "caution": "Some of these results are doubtful; see the notes after them.", "values": {"spontaneous_polarisation_μC_per_cm2": null, "switching_barrier_upper_bound_meV_per_atom": null, "polar_well_depth_upper_bound_meV_per_atom": null, "ideal_switching_field_upper_bound_MV_per_cm": null}, "structure": {"cell": {"a": 7.087, "b": 7.249, "c": 7.259, "alpha": 88.76, "beta": 84.85, "gamma": 75.92}, "sites": [["Eu", "1a", 0, 0, 0], ["Eu", "1a", 0.0115, 0.0106, 0.5097], ["Eu", "1a", 0.4768, 0.1058, 0.2522], ["Eu", "1a", 0.49, 0.1154, 0.7603], ["Si", "1a", 0.1273, 0.4497, 0.9375], ["Si", "1a", 0.2167, 0.4541, 0.5251], ["Si", "1a", 0.3214, 0.6655, 0.1835], ["Si", "1a", 0.4088, 0.666, 0.7739], ["Si", "1a", 0.6247, 0.4597, 0.4364], ["Si", "1a", 0.7077, 0.4563, 0.0243], ["Si", "1a", 0.8278, 0.6564, 0.69], ["Si", "1a", 0.9117, 0.6594, 0.2754], ["O", "1a", 0.2124, 0.235, 0.0065], ["O", "1a", 0.2283, 0.2297, 0.514], ["O", "1a", 0.259, 0.8849, 0.2486], ["O", "1a", 0.2751, 0.8788, 0.7557], ["O", "1a", 0.6789, 0.2399, 0.5007], ["O", "1a", 0.6783, 0.2424, 0.0104], ["O", "1a", 0.8094, 0.8721, 0.758], ["O", "1a", 0.8081, 0.8835, 0.2683], ["N", "1a", 0.1119, 0.6164, 0.11], ["N", "1a", 0.2774, 0.4962, 0.7453], ["N", "1a", 0.3916, 0.5057, 0.3611], ["N", "1a", 0.493, 0.6256, 0.9934], ["N", "1a", 0.6143, 0.6196, 0.6159], ["N", "1a", 0.7703, 0.5031, 0.2432], ["N", "1a", 0.8944, 0.4907, 0.8647], ["N", "1a", 0.9963, 0.6099, 0.4949]], "relaxed_in": "r²SCAN", "starting_structure": "a calculated one from the Materials Project"}, "ground_state": {"method": "r²SCAN", "program": "dft", "energy_above_hull_meV_per_atom": 0, "magnetic_order": "ferromagnetic", "kind_of_order_is_decided_in_this_method": false}, "notes_on_the_results": {"notes": ["Those differ slightly, which adds to the error of any difference between the runs, and can by itself fail a check.", "No polarisation or barrier is given. The reference is a non-polar structure halfway to the reversed crystal, but a point on the way to it came out with no gap, or one under 0.15 eV, which in a magnet may be a failing of the calculation. Each atom is taken straight to a nearby place of its kind in the reversed copy, so routes on which a group turns far, and most on which layers slide, aren't tried.", "Relaxed with its symmetry held, the reference has space group P-1, and came out 65.6 meV per atom above the crystal.", "With its own axes and origin, it has a = 7.174 Å, b = 7.24 Å, c = 7.488 Å, alpha = 90.51°, beta = 91.74° and gamma = 102.89°, with Eu at 2i (0.0521, 0.2491, 0.1227), Eu at 2i (0.0523, 0.273, 0.632), Si at 2i (0.3793, 0.5958, 0.9612), Si at 2i (0.3845, 0.0964, 0.4597), Si at 2i (0.3886, 0.5068, 0.3695), Si at 2i (0.3927, 0.0213, 0.8697), O at 2i (0.1658, 0.51, 0.3775), O at 2i (0.1676, 0.5125, 0.8792), O at 2i (0.1712, 0.0512, 0.3723), O at 2i (0.187, 0.0771, 0.8787), N at 2i (0.4178, 0.8322, 0.0063), N at 2i (0.4336, 0.4711, 0.1501), N at 2i (0.4358, 0.3315, 0.5125) and N at 2i (0.4356, 0.9782, 0.6517).", "Another reference, in space group P-1, lies 66.8 meV per atom above the crystal. It gives no polarisation, since the electrons' state and its Berry phase couldn't be followed smoothly to it.", "Another reference, in space group P-1, lies 140 meV per atom above the crystal. It gives no polarisation, since it came out with no gap, or one under 0.15 eV, which in a magnet may be a failing of the calculation.", "The lowest reference did relax, but we give no depth for the polar well where a calculation on its route failed or is in doubt.", "A far one, in space group P-1, lies 180 meV per atom above the crystal. It gives no polarisation, since a point on the way to it came out with no gap, or one under 0.15 eV, which in a magnet may be a failing of the calculation.", "A far one, in space group P-1, lies 427 meV per atom above the crystal. It gives no polarisation, since it came out with no gap, or one under 0.15 eV, which in a magnet may be a failing of the calculation.", "The remaining notes are on the crystal's structure and ground state.", "The magnetic order is undecided, since the lowest states are too close to rank with confidence.", "The gap depends on the order: in r²SCAN and on the same k-points, another state, with opposed spins and no net moment, has a gap that is 0.13 eV wider."]}, "run_times": {"this_property": ["r²SCAN relaxation, 16 runs (28 atoms, spin-polarised): from 19 s (48 k-points, 2 steps) to 99 s (60 k-points, 17 steps) on 16 vCPUs (AMD EPYC), summing to 15 min.", "r²SCAN single point, 8 runs (28 atoms, spin-polarised): from 29 s (120 k-points) to 1.9 min (280 k-points) on 16 vCPUs (AMD EPYC), summing to 7.4 min.", "r²SCAN single point with band energies, 6 runs (28 atoms, 120 k-points, spin-polarised): from 35 s (bands at 29 k-points) to 84 s (bands at 149 k-points) on 16 vCPUs (AMD EPYC), summing to 5.6 min.", "r²SCAN single point with Berry-phase polarisation, 28 runs (28 atoms, 4×4×4 k-mesh, spin-polarised): 24 to 46 s each on 16 vCPUs, summing to 17 min.", "The learned potential PET-OMat, screening of polarisation-switching paths (28 atoms, 3 paths): 54 s on 4 vCPUs (AMD EPYC).", "r²SCAN single point with Berry-phase polarisation (28 atoms, 4×4×4 k-mesh, spin-polarised): 4.1 min on 16 vCPUs (AMD EPYC).", "r²SCAN single point with Berry-phase polarisation, stopped by an error, 2 runs (28 atoms, 4×4×4 k-mesh, spin-polarised): 6.1 to 6.8 min each on 16 vCPUs (AMD EPYC).", "Together these used 17 vCPU-hours."]}}